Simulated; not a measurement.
{"formula": "La6Bi3TeSe2", "space_group": "C2/m", "property": "relaxed structure and formation energy", "method": {"name": "r²SCAN+rVV10", "program": "dft"}, "notes": ["A learned potential took the relaxation's first steps, and DFT finished it. No distortion of lower symmetry was looked for, except any that an order of spins or orbitals brings, so the crystal may be unstable against one.", "The values with spin–orbit coupling rest on a further run, with no atom moved. All the others leave it out.", "The hull is built from a list of measured and predicted phases of these elements, in the same method. Most of those were relaxed by a learned potential and then loosely by DFT, which in a few left the potential's cell as it was.", "Without spin–orbit coupling, which lowers free atoms of Tl, Pb, Bi and Po, the cohesive energy is too high.", "The states at the Fermi level are averaged over about 0.1 eV.", "A label such as La1 counts that element's sites, in the structure's order.", "Our list of phases has no other structure of this formula, so none was compared."], "structure": {"cell": {"a": 19.745, "b": 4.554, "c": 9.058, "beta": 102.8}, "sites": [["La", "4i", 0.1691, 0, 0.5964], ["La", "4i", 0.1707, 0, 0.0751], ["La", "4i", 0.4942, 0, 0.2458], ["Bi", "2a", 0, 0, 0], ["Bi", "4i", 0.3363, 0, 0.6672], ["Te", "2c", 0, 0, 0.5], ["Se", "4i", 0.332, 0, 0.1653]], "relaxed_in": "r²SCAN+rVV10", "before_relaxation": {"source": "a calculated one from the Alexandria database", "space_group": "C2/m", "cell": {"a": 19.847, "b": 4.568, "c": 9.098, "beta": 102.97}, "sites": [["La", "4i", 0.169, 0, 0.5967], ["La", "4i", 0.1713, 0, 0.0739], ["La", "4i", 0.4934, 0, 0.246], ["Bi", "2a", 0, 0, 0], ["Bi", "4i", 0.3365, 0, 0.668], ["Te", "2c", 0, 0, 0.5], ["Se", "4i", 0.332, 0, 0.1659]]}}, "values": {"formation_energy_eV_per_atom": -1.703, "energy_above_hull_meV_per_atom": 32, "cohesive_energy_eV_per_atom": 5.11, "band_gap_eV": 0.0, "states_at_fermi_level_per_eV_per_atom": 0.44, "unenhanced_sommerfeld_coefficient_mJ_per_K2_per_mol_of_atoms": 1.04, "density_g_per_cm3": 7.3, "volume_Å3_per_atom": 33.09, "magnetic_order": "none", "formation_energy_with_spin_orbit_eV_per_atom": -1.695, "band_gap_with_spin_orbit_eV": 0.0, "states_at_fermi_level_with_spin_orbit_per_eV_per_atom": 0.45, "dimensions_of_bonding": 3, "is_polar": false, "nearest_neighbours_Å": {"La–Se": 3.11, "La–Bi": 3.2, "La–Te": 3.22}, "neighbours": {"La1": "2 Se at 3.14 Å, 3 Bi (1 at 3.22 and 2 at 3.28 Å) and 1 Te at 3.26 Å", "La2": "3 Se (1 at 3.11 and 2 at 3.14 Å) and 3 Bi at 3.29 Å", "La3": "1 Se at 3.12 Å, 3 Bi (2 at 3.20 and 1 at 3.26 Å) and 2 Te at 3.22 Å", "Bi1": "6 La (4 at 3.20 and 2 at 3.29 Å) [octahedron]", "Bi2": "6 La at 3.22 to 3.29 Å [octahedron]", "Te": "6 La (4 at 3.22 and 2 at 3.26 Å) [TeLa₆ octahedron, angles 86 to 94°]", "Se": "6 La (1 at 3.11, 1 at 3.12 and 4 at 3.14 Å) [SeLa₆ octahedron]"}, "lowest_mixture_of_other_formulas": [{"formula": "La4Bi3Te", "space_group": "I4/mmm", "share_of_atoms": 0.667, "formation_energy_eV_per_atom": -1.465, "structure_is_from": "Alexandria"}, {"formula": "LaSe", "space_group": "Fm-3m", "share_of_atoms": 0.333, "formation_energy_eV_per_atom": -2.274, "structure_is_from": "the Materials Project"}], "energy_above_that_mixture_meV_per_atom": 32}, "notes_on_the_results": {"notes": ["Through its 1 Te and 2 Se, La1 shares edges with 3 La, and corners with 9 La (La–Se/Te–La 91 to 180°). Through its 3 Se, La2 shares edges with 3 La, and corners with 9 La (La–Se–La 91 to 179°). Through its 2 Te and 1 Se, La3 shares edges with 3 La, and corners with 9 La (La–Se/Te–La 90 to 180°). That count leaves out Bi.", "The formation energy is relative to double hcp La, rhombohedral Bi, trigonal Te and trigonal Se.", "No lower state came from starting with parallel spins."], "on_the_method": {"known_error": "On compounds with a large volume per atom in our tests, it missed measured formation enthalpies by 0.06 eV per atom and volumes by 1.7% on average. Its competing phases and elements may have used any of our builds. Put on one zero, their energies agreed within 0.13 meV per atom in nine of ten, but about one magnetic run in fifty ended in another state."}}, "run_times": {"relaxation_and_ground_state": ["The learned potential PET-MAD, first guess at the structure, which DFT may not use (12 atoms): 17 s on 4 vCPUs (Intel Xeon).", "r²SCAN+rVV10 single point (12 atoms, 24 k-points, spin-polarised): 32 s on 4 vCPUs (AMD EPYC).", "r²SCAN+rVV10 single point, 4 runs (12 atoms): from 10 s (96 k-points, light settings) to 19 s (240 k-points) on 16 vCPUs (AMD EPYC), summing to 58 s.", "r²SCAN+rVV10 relaxation (12 atoms, 96 k-points, 4 steps): 20 s on 16 vCPUs (AMD EPYC).", "r²SCAN+rVV10 single point with band energies (12 atoms, 135 k-points, bands at 196 k-points): 32 s on 16 vCPUs (AMD EPYC).", "r²SCAN+rVV10 single point with density of states (12 atoms, 64 k-points, 512-point k-mesh for the density of states): 22 s on 16 vCPUs (AMD EPYC).", "r²SCAN+rVV10+SOC single point with density of states (12 atoms, 64 k-points, 512-point k-mesh for the density of states): 98 s on 16 vCPUs (AMD EPYC).", "Together these used 65 vCPU-minutes."]}}